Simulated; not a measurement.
{"formula": "Sr2Fe3O3S2", "space_group": "Pbam", "property": "lattice thermal conductivity", "of": {"temperature_K": 300}, "method": {"name": "the phonons' Boltzmann equation with three-phonon, four-phonon and isotope scattering but none by spins, and wave-like tunnelling between branches, on forces from r²SCAN", "program": "The DFT code, phono3py 4.13 and FourPhonon 1.3, with our own scripts for the force constants", "known_error": "In our test of r²SCAN near 300 K on 7 crystals with such strongly damped phonons, it was typically a factor of 1.4 from the measured value, and mostly too low. None of those was a metal or a magnet, or held hydrogen."}, "notes": ["The crystal is taken as perfectly ordered, and any mixing of its elements on one kind of site, as in a solid solution, would usually lower the conductivity, and greatly if their masses differ widely.", "The conductivity is a mean over directions, for the perfect lattice as it is at 0 K, whether or not that survives to this temperature.", "The force constants were fitted to the forces in 36 randomly displaced supercells, with Born charges found by perturbation theory with PBEsol+U, on the crystal as relaxed in that, with a U of 3.5 eV on Fe.", "The strongest bonds set the cubic forces' share, which says little of a loosely held atom.", "The carriers' medians are weighted by the heat that each mode carries, and that of the free path needn't be the product of the other two. These medians follow whichever modes still carry the heat, so more scattering can raise them.", "Branches are counted from the lowest at each wavevector.", "The phonons' mesh has 385 wavevectors, and a listed mode's share of the heat is that of all its equivalent wavevectors together. The modes nearest Γ also stand for the longer waves that the mesh misses, so their shares, and those of the lowest frequencies, depend on the mesh. The four-phonon rates are sampled at random, so the lifetime and share of a mode that is scattered mostly that way can be far off.", "Tunnelling between branches is in the conductivity, and is left out of the shares of the heat and of the medians.", "The grains' walls are taken to scatter every phonon. The values by axis within one grain have the bulk crystal's tunnelling.", "An element's sites are numbered in the order in which the structure lists them.", "The heat capacity and the diffusivity too are the vibrations' alone.", "Wavevectors q are in the reciprocal axes of the conventional cell.", "The remaining notes are on the crystal's structure and ground state.", "r²SCAN can choose the wrong magnetic order, or give one to a crystal that really has none.", "r²SCAN puts the magnetic metals Cr, Fe and Co too low in energy beside many of their compounds, so this crystal's energy above the hull may be too high."], "caution": "Some of these results are doubtful; see the notes after them.", "structure": {"cell": {"a": 7.653, "b": 9.904, "c": 3.922}, "sites": [["Sr", "4g", 0.0909, 0.3417, 0], ["Fe", "2a", 0, 0, 0], ["Fe", "4h", 0.2469, 0.5851, 0.5], ["O", "2d", 0, 0.5, 0.5], ["O", "4g", 0.2325, 0.091, 0], ["S", "4h", 0.1008, 0.8404, 0.5]], "relaxed_in": "r²SCAN", "starting_structure": "a calculated one from the Open Quantum Materials Database"}, "values": {"conductivity_W_per_m_K": 1.6, "conductivity_by_axis_W_per_m_K": {"a": 1.3, "b": 1.2, "c": 2.2}, "isotopically_pure_conductivity_W_per_m_K": 1.6, "conductivity_in_100_nm_grains_W_per_m_K": 1.4, "conductivity_by_axis_within_one_100_nm_grain_W_per_m_K": {"a": 1.2, "b": 1.1, "c": 2.0}, "frequency_below_which_heat_is_carried_in_100_nm_grains_cm-1": {"50%": 94, "90%": 277}, "percent_of_heat_by_the_lowest_three_branches_in_100_nm_grains": 37, "lattice_thermal_diffusivity_mm2_per_s": 0.64, "isochoric_heat_capacity_MJ_per_m3_K": 2.47, "heat_carriers": {"median_free_path_nm": 4.7, "median_speed_km_per_s": 2.6, "median_lifetime_ps": 1.6, "percent_of_heat_capacity_that_carries_half_the_heat": 1.1}, "frequency_below_which_heat_is_carried_cm-1": {"50%": 72, "90%": 264}, "percent_of_heat_by_frequency_cm-1": {"0 to 50": 42, "50 to 100": 18, "100 to 150": 15, "150 to 200": 8, "200 to 250": 7, "250 to 300": 4, "300 to 350": 1, "350 to 400": 0, "400 to 450": 3, "over 450": 3}, "percent_of_heat_by_branch": {"1": 17, "2": 24, "3": 4, "4": 2, "5": 3, "6": 4, "7 to 60": 46}, "modes_that_carry_the_most_heat": [{"branch": 2, "at": "q = (1/7, 0, 0)", "equivalent_wavevectors": 2, "frequency_cm-1": 22, "speed_km_per_s": 3.5, "lifetime_ps": 33, "percent_of_heat": 3.9}, {"branch": 2, "at": "q = (0, 0, 1/11)", "equivalent_wavevectors": 2, "frequency_cm-1": 26, "speed_km_per_s": 3.4, "lifetime_ps": 21, "percent_of_heat": 3.4}, {"branch": 2, "at": "q = (0, 1/5, 0)", "equivalent_wavevectors": 2, "frequency_cm-1": 23, "speed_km_per_s": 3.3, "lifetime_ps": 26, "percent_of_heat": 3.1}, {"branch": 2, "at": "q = (1/7, 1/5, 0)", "equivalent_wavevectors": 4, "frequency_cm-1": 31, "speed_km_per_s": 3.3, "lifetime_ps": 15, "percent_of_heat": 3.0}, {"branch": 1, "at": "q = (1/7, 0, 1/11)", "equivalent_wavevectors": 4, "frequency_cm-1": 24, "speed_km_per_s": 2.7, "lifetime_ps": 16, "percent_of_heat": 2.5}, {"branch": 1, "at": "q = (1/7, 1/5, 1/11)", "equivalent_wavevectors": 8, "frequency_cm-1": 31, "speed_km_per_s": 2.6, "lifetime_ps": 9.5, "percent_of_heat": 2.4}, {"branch": 2, "at": "q = (0, 1/5, 1/11)", "equivalent_wavevectors": 4, "frequency_cm-1": 32, "speed_km_per_s": 3.2, "lifetime_ps": 11, "percent_of_heat": 2.3}, {"branch": 3, "at": "q = (0, 1/5, 0)", "equivalent_wavevectors": 2, "frequency_cm-1": 34, "speed_km_per_s": 4.7, "lifetime_ps": 8.1, "percent_of_heat": 2.0}], "heat_capacity_weighted_anharmonic_linewidth_percent_of_frequency": 6.0, "that_linewidth_without_four_phonon_scattering_percent": 3.7, "cubic_forces_at_classical_thermal_displacements_percent_of_harmonic": 20, "four_phonon_percent_of_heat_carrying_phonons_scattering": 23, "tunnelling_percent_of_conductivity": 27}, "ground_state": {"method": "r²SCAN", "program": "dft", "energy_above_hull_meV_per_atom": 74, "magnetic_order": "antiferromagnetic"}, "notes_on_the_results": {"notes": ["The forces are those of the antiferromagnetic state that was calculated, at 0 K. Its spins then have less symmetry than the crystal, so the fit averages the force constants over their domains, and misses the harmonic forces by 2.4%. Heat that the spins carry is left out, and so is their scattering of phonons. That scattering would lower the lattice's part, above all where the spins are disordered. In our test at 300 K, MnF₂, MnO and MnTe, and NiO and Fe₂O₃ with a U, came out at 0.7 to 1.4 times their measured conductivities, but Cr₂O₃ at 3.4 times.", "The conductivity would be 45% higher without four-phonon scattering, and unchanged in the relaxation-time approximation.", "Our own correction for the longest sound waves, which phono3py's mesh samples poorly, gives 10% of the conductivity.", "Tunnelling isn't calculated again for the mean values without four-phonon scattering, with one isotope of each element and in grains, but is held at 0.42 W/(m K).", "By the fitted force constants, the lowest optical mode at Γ is 34 cm⁻¹, with 62% of its kinetic energy on Fe (44% on Fe2 and 18% on Fe1), 17% on Sr and 14% on S; and the lowest mode of the waves that double the cell, at q = (0, 1/2, 0), is 42 cm⁻¹, moving the atoms mostly along a, with 47% of its kinetic energy on Fe (32% on Fe2 and 15% on Fe1) and 34% on Sr. Under 40 cm⁻¹ the fit can be off by tens of cm⁻¹, and can hide a weak instability.", "At 300 K its phonons are strongly damped. Heat then also shifts their frequencies, which is left out, and can change the value by a third or more.", "A separate calculation of its harmonic spectrum, by frozen waves, found no imaginary mode at its own wavevectors.", "The remaining notes are on the crystal's structure and ground state.", "In its magnetic order, a distortion shifts atoms by up to 0.08 Å, which is averaged out in the structure that is given.", "Without a U, the gap in r²SCAN of a compound with moments on an open d shell can be several times too narrow."]}, "run_times": {"this_property": ["Drawing of randomly displaced supercells: 4 s on 4 vCPUs (AMD EPYC).", "r²SCAN single point, 40 runs (spin-polarised): from 78 s (120 atoms, 4 k-points) to 11 min (200 atoms, 9 k-points) on 16 vCPUs (AMD EPYC), summing to 2.8 h.", "PBEsol+U single point, 3 runs (40 atoms, spin-polarised): from 19 s (18 k-points) to 44 s (60 k-points) on 16 vCPUs (AMD EPYC), summing to 94 s.", "PBEsol+U search for the lowest filling of the orbitals (40 atoms, 9 k-points, spin-polarised, light settings): 69 s on 16 vCPUs (AMD EPYC).", "PBEsol+U relaxation (40 atoms, 18 k-points, spin-polarised, 6 steps): 51 s on 16 vCPUs (AMD EPYC).", "PBEsol+U single point with band energies, 3 runs (40 atoms, 60 k-points, spin-polarised): from 59 s (bands at 17 k-points) to 2.2 min (bands at 60 k-points) on 16 vCPUs (AMD EPYC), summing to 5.0 min.", "PBEsol+U DFPT permittivity and Born charges with their ground state (40 atoms, 36 k-points, 192-point k-mesh for the field's response in a reduced basis, spin-polarised): 17 min on 32 vCPUs (AMD EPYC).", "phono3py and FourPhonon, phonon Boltzmann transport with three-phonon scattering and randomly sampled four-phonon processes, after a fit of force constants to given forces (20 atoms, 385 three-phonon q-points): 3.3 min on 16 vCPUs (Intel Xeon).", "Together these used 57 vCPU-hours."]}}